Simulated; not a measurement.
{"formula": "AgCuZnSnTe4", "space_group": "I-4", "property": "relaxed structure and formation energy", "method": {"name": "r²SCAN+rVV10", "program": "dft", "known_error": "On compounds with a large volume per atom in our tests, it missed measured formation enthalpies by 0.06 eV per atom and volumes by 1.7% on average. Its competing phases and elements may have used any of our builds. Put on one zero, their energies agreed within 0.13 meV per atom in nine of ten, but about one magnetic run in fifty ended in another state."}, "notes": ["A learned potential took the relaxation's first steps, and DFT finished it. No distortion of lower symmetry was looked for, except any that an order of spins or orbitals brings, so the crystal may be unstable against one.", "The values with spin–orbit coupling rest on a further run, with no atom moved. All the others leave it out.", "The hull is built from a list of measured and predicted phases of these elements, in the same method. Most of those were relaxed by a learned potential and then loosely by DFT, which in a few left the potential's cell as it was.", "In our tests the cohesive energies of 22 transition metals missed by 0.4 eV per atom on average, and a compound carries its elements' errors in proportion.", "Our list of phases has no other structure of this formula, so none was compared.", "r²SCAN+rVV10 puts Cu's and Ag's filled d levels too high, so such a compound's gap is typically 0.6 to 1.1 eV too narrow, and can close."], "caution": "Some of these results are doubtful; see the notes after them.", "values": {"formation_energy_eV_per_atom": -0.232, "energy_above_hull_meV_per_atom": 26, "cohesive_energy_eV_per_atom": 3.04, "band_gap_eV": 0.0, "states_at_fermi_level_per_eV_per_atom": 0.02, "unenhanced_sommerfeld_coefficient_mJ_per_K2_per_mol_of_atoms": 0.06, "density_g_per_cm3": 6.03, "volume_Å3_per_atom": 29.82, "magnetic_order": "none", "formation_energy_with_spin_orbit_eV_per_atom": -0.226, "band_gap_with_spin_orbit_eV": 0.0, "states_at_fermi_level_with_spin_orbit_per_eV_per_atom": 0.03, "dimensions_of_bonding": 3, "is_polar": false, "nearest_neighbours_Å": {"Cu–Te": 2.55, "Zn–Te": 2.66, "Ag–Te": 2.75, "Sn–Te": 2.8}, "neighbours": {"Ag": "4 Te at 2.75 Å [AgTe₄ tetrahedron, angles 107 to 115°]", "Cu": "4 Te at 2.55 Å [CuTe₄ tetrahedron]", "Zn": "4 Te at 2.66 Å [ZnTe₄ tetrahedron, angles 105 to 112°]", "Sn": "4 Te at 2.80 Å [SnTe₄ tetrahedron]", "Te": "1 Cu at 2.55 Å, 1 Zn at 2.66 Å, 1 Ag at 2.75 Å and 1 Sn at 2.80 Å"}, "lowest_mixture_of_other_formulas": [{"formula": "Cu5Sn2Te7", "space_group": "C2", "share_of_atoms": 0.35, "formation_energy_eV_per_atom": -0.16, "structure_is_from": "the Materials Project"}, {"formula": "AgSnTe2", "space_group": "R-3m", "share_of_atoms": 0.3, "formation_energy_eV_per_atom": -0.208, "structure_is_by_analogy": true}, {"formula": "ZnTe", "space_group": "F-43m", "share_of_atoms": 0.25, "formation_energy_eV_per_atom": -0.534, "structure_is_from": "the Materials Project"}, {"formula": "Ag2Te", "space_group": "P2_1/c", "share_of_atoms": 0.075, "formation_energy_eV_per_atom": -0.081, "structure_is_from": "the Materials Project"}, {"formula": "Te", "share_of_atoms": 0.025}], "energy_above_that_mixture_meV_per_atom": 26}, "structure": {"cell": {"a": 6.198, "c": 12.423}, "sites": [["Ag", "2a", 0, 0, 0], ["Cu", "2b", 0, 0, 0.5], ["Zn", "2c", 0, 0.5, 0.25], ["Sn", "2d", 0, 0.5, 0.75], ["Te", "8g", 0.2263, 0.2468, 0.3807]], "relaxed_in": "r²SCAN+rVV10", "before_relaxation": {"source": "a calculated one from the Open Quantum Materials Database", "space_group": "I-4", "cell": {"a": 6.307, "c": 12.539}, "sites": [["Ag", "2a", 0, 0, 0], ["Cu", "2b", 0, 0, 0.5], ["Zn", "2c", 0, 0.5, 0.25], ["Sn", "2d", 0, 0.5, 0.75], ["Te", "8g", 0.2268, 0.2466, 0.3815]]}}, "notes_on_the_results": {"notes": ["The states at the Fermi level are averaged over about 0.1 eV. Its bands overlap so little that this average may be what gives it most of them, so they and the Sommerfeld coefficient are only rough.", "Through its 4 Te, Ag shares corners with 4 Cu, 4 Zn and 4 Sn. Through its 4 Te, Cu shares corners with 4 Ag, 4 Zn and 4 Sn. Through its 4 Te, Zn shares corners with 4 Ag, 4 Cu and 4 Sn. Through its 4 Te, Sn shares corners with 4 Ag, 4 Cu and 4 Zn.", "The formation energy is relative to fcc Ag, fcc Cu, hcp Zn, grey Sn and trigonal Te.", "No lower state came from starting with parallel spins.", "Any gap is under 0.05 eV, as the valence and conduction bands touch or nearly do.", "With spin–orbit coupling it has no gap, as the valence and conduction bands overlap by at least 0.12 eV. Without it there is none, as they overlap by at least 0.02 eV. The two overlaps come from different k-points, so a change in them needn't all be the coupling's."]}, "run_times": {"relaxation_and_ground_state": ["The learned potential PET-MAD, first guess at the structure, which DFT may not use (8 atoms): 9 s on 4 vCPUs (AMD EPYC).", "r²SCAN+rVV10 single point, 5 runs (8 atoms): from 12 s (128 k-points, light settings) to 40 s (432 k-points) on 4 vCPUs (Intel Xeon), summing to 2.1 min.", "r²SCAN+rVV10 relaxation (8 atoms, 144 k-points, 5 steps): 33 s on 4 vCPUs (Intel Xeon 6975P-C).", "r²SCAN+rVV10 single point with band energies, 2 runs (8 atoms, 200 k-points): 17 s (bands at 18 k-points) and 90 s (bands at 143 k-points) on 4 vCPUs.", "r²SCAN+rVV10 single point with band energies (8 atoms, 200 k-points, bands at 476 k-points): 22 s on 16 vCPUs (AMD EPYC).", "r²SCAN+rVV10 single point with density of states (8 atoms, 75 k-points, 600-point k-mesh for the density of states): 10 s on 16 vCPUs (AMD EPYC).", "r²SCAN+rVV10+SOC single point with density of states (8 atoms, 75 k-points, 600-point k-mesh for the density of states): 7.2 min on 4 vCPUs (Intel Xeon 6975P-C).", "r²SCAN+rVV10+SOC single point with band energies (8 atoms, 75 k-points, bands at 9 k-points): 24 s on 4 vCPUs (AMD EPYC 9R45).", "Together these used 57 vCPU-minutes."]}}